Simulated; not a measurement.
{"formula": "BaGaAlO4", "space_group": "C2", "property": "band gap", "method": {"name": "HSE06, without phonons or spin–orbit coupling, but for the values that name the coupling", "program": "dft", "known_error": "In our tests on crystals other than halides to which it gave 4 to 6 eV, HSE06 missed 14 measured band gaps by 0.4 eV on average, nearly always too narrow, and 28 edges of absorption by as much, either way."}, "caution": "The crystal's structure or ground state is in some doubt; see the notes after the results.", "structure": {"cell": {"a": 9.174, "b": 5.258, "c": 8.92, "beta": 91.87}, "sites": [["Ba", "4c", 0.008, 0, 0.2401], ["Ga", "4c", 0.1655, 0.4706, 0.5552], ["Al", "4c", 0.1669, 0.5218, 0.9451], ["O", "2a", 0, 0.6474, 0], ["O", "2b", 0, 0.2889, 0.5], ["O", "4c", 0.1657, 0.5812, 0.7508], ["O", "4c", 0.1794, 0.7488, 0.4356], ["O", "4c", 0.1829, 0.1938, 0.9804]], "relaxed_in": "r²SCAN", "starting_structure": "a calculated one from the Materials Project"}, "values": {"band_gap_eV": 5.35, "gap_type": "direct", "valence_top_at": "Γ", "conduction_bottom_at": "Γ", "least_direct_gap_eV": 5.35, "band_gap_with_spin_orbit_eV": 5.35}, "ground_state": {"method": "r²SCAN", "program": "dft", "energy_above_hull_meV_per_atom": 14, "band_gap_eV": 4.3, "magnetic_order": "none"}, "notes_on_the_results": {"notes": ["Spin–orbit coupling doesn't change the gap in r²SCAN on this structure, and so is taken not to change HSE06's.", "The remaining notes are on the crystal's structure and ground state.", "The crystal's relaxation moved far from the starting structure."]}, "run_times": {"this_property": ["HSE06 single point with band energies (14 atoms, 30 k-points, bands at 4 k-points): 21 s on 16 vCPUs (AMD EPYC).", "r²SCAN+SOC single point with band energies (14 atoms, 50 k-points, with a search for the band edges over many further k-points): 36 s on 16 vCPUs (AMD EPYC).", "Together these used 15 vCPU-minutes.", "Of these, the runs added for a study of the band edges with spin–orbit coupling (methods run: r²SCAN+SOC) used 9.6 vCPU-minutes.", "A calculation may also rest on runs that weren't added for it."]}}